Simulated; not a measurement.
{"formula": "Cs2RaZn3F12", "space_group": "R-3m", "property": "electric field gradients and quadrupole couplings", "method": {"name": "r²SCAN", "program": "dft", "known_error": "In our tests on 74 crystals, none a known magnet or with a U, 83 quadrupole couplings lay typically 10% from the measured ones, but small ones can be far off, and in four salts with nearly degenerate d orbitals Fe's Mössbauer splittings were mostly 1.6 to 3 times too large."}, "notes": ["The gradients are for atoms at rest. Vzz is the tensor's principal value of largest size. A coupling is the size of eQVzz/h, for the isotope's tabulated quadrupole moment Q (Stone, IAEA, INDC(NDS)-0833, 2021). A site's number counts its element's sites in the structure's order.", "We haven't compared a gradient at Ra with measurement, so the known error doesn't cover it.", "The gradients are those of the magnetic state, whose order, uneven filling of the orbitals or slight distortion can give a site a gradient or an asymmetry that the structure's symmetry forbids. Where it makes a site's atoms differ, the largest is given. An NQR line leaves out the hyperfine field of that order, which would split it.", "The values leave out spin–orbit coupling.", "The remaining notes are on the crystal's structure and ground state.", "Nearly all the compounds of Ra from which the hull is built are copies of like elements' compounds, so a missing competing phase is likelier than usual.", "Without a U, r²SCAN can turn an insulating oxide or halide with moments into a metal.", "r²SCAN can give a metal moments that are too large, or that the real one lacks, and can choose the wrong order."], "caution": "Some of these results are doubtful; see the notes after them.", "structure": {"cell": {"a": 7.608, "c": 17.886}, "sites": [["Cs", "6c", 0, 0, 0.3933], ["Ra", "3a", 0, 0, 0], ["Zn", "9d", 0.5, 0, 0.5], ["F", "18h", 0.1243, 0.8757, 0.1467], ["F", "18h", 0.1434, 0.8566, 0.7302]], "relaxed_in": "r²SCAN", "starting_structure": "a guess, made by putting other elements into another crystal's structure, with its cell estimated from like compounds, by learned potentials and a fit to DFT's volumes"}, "values": {"sites": {"Cs": {"Vzz_1e21_V_per_m2": -4.63, "asymmetry": 0.0, "isotope": "133Cs", "quadrupole_coupling_size_MHz": 0.384, "highest_NQR_line_MHz": 0.082}, "Ra": {"Vzz_1e21_V_per_m2": 9.29, "asymmetry": 0.0}, "Zn": {"Vzz_1e21_V_per_m2": 2.44, "asymmetry": 0.7, "Vzz_axis": "towards a neighbouring F", "isotope": "67Zn", "quadrupole_coupling_size_MHz": 7.2, "highest_NQR_line_MHz": 2.0}, "F1": {"Vzz_1e21_V_per_m2": 12.5, "asymmetry": 0.1}, "F2": {"Vzz_1e21_V_per_m2": 14.4, "asymmetry": 0.01}}}, "ground_state": {"method": "r²SCAN", "program": "dft", "energy_above_hull_meV_per_atom": 11, "magnetic_order": "ferromagnetic", "kind_of_order_is_decided_in_this_method": false}, "notes_on_the_results": {"notes": ["At Zn, a coarser mesh of k-points changes the gradient by 6%.", "At Cs, Ra, F1 and F2, a coarser mesh of k-points may change the gradient by up to a quarter, or by 0.04 × 10²¹ V/m² where it is small.", "The remaining notes are on the crystal's structure and ground state.", "The magnetic order is undecided, since the lowest states are too close to rank with confidence.", "The ground state's Fermi level lies about 0.3 eV below a gap of about 6.0 eV, with 2 holes between them for every 18 atoms."]}, "run_times": {"this_property": ["r²SCAN single point with electric field gradients, 2 runs (18 atoms, spin-polarised): 35 s (7×7×7 k-mesh) and 88 s (9×9×9 k-mesh) on 16 vCPUs (Intel Xeon)."]}}